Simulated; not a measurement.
{"material": "amorphous SiO₂/largely crystalline HfO₂ with an oxide layer of 75% Ca and 25% Sr", "family": "dipole layers between amorphous silica and largely crystalline hafnia", "design": {"dopant": "Sr", "codopant": "Ca", "share": 75}, "added_cations_1e14_per_cm2": {"Ca": 5.44, "Sr": 1.81}, "method": "Learned potentials made this structure. NEP89 quenched the two films, and PET-MAD relaxed them, and then, with every mass set to 25 u, melted the middle of the stack at 5000 K, held it at 3200 K for 4.5 ps, cooled it to 1400 K in 9 ps and then to 100 K, and relaxed it. r²SCAN at 500 eV (PAW, Γ point, dipole correction) then relaxed it for up to 12 steps, towards 0.12 eV/Å. Atoms tagged 0 stayed where the potentials put them, and those tagged 2 moved as one body. The undoped stacks' and crystalline oxides' values were calculated beforehand in the DFT code, with the same PAW files. A threshold shift is the vacuum step of a blank, which is the same stack with a layer of HfO₂, less this stack's.", "check_against_measurements": "This method missed its check: for six elements, differences between mean shifts were 0.32 V off, where 0.25 was allowed and predicting no change gives 0.44. That supports a large change's direction, and not its size. The other quantities are unchecked. No measured shift was compared for Ca. Measured with Sr alone, in other stacks: the most negative of five caps of unknown dose (Kirsch et al., Applied Physics Letters, 2008), whose shifts were 0.25 to 0.6 V in size (Sivasubramani et al., VLSI Symposium 2007).", "limits": "There is no silicon channel, gate metal or fixed charge, and the layer was put at the interface by hand. The potentials have no explicit long-range electrostatics. PET-MAD's energies favour large dipoles more than r²SCAN's do, so it probably exaggerates differences between layers. The slab's free faces can set its gap. The melt's height is fixed by an assumed volume for each oxide, which the added thickness mostly repeats.", "note": "This is one small glass. Its step scatters from glass to glass by 0.6 to 1.2 V, depending on the layer, so only the mean of many is a prediction. A state's shares are as the DFT code divides it among the atoms, and another division would give other shares.", "zero_of_the_shifts": "The blank only adds HfO₂ to HfO₂, which should shift nothing, yet its vacuum step lies 0.26 ± 0.05 V from that of the stack with no layer, for an unknown cause. So the zero of these shifts is unsure by about that much, and those from the blank were mostly more negative than the measured ones.", "threshold_shift_of_all_cells_V": {"mean": -0.994, "standard_error": 0.088, "cells": 128, "mean_from_the_stack_with_no_layer": -0.729}, "r2SCAN": {"vacuum_step_hafnia_less_silica_eV": -1.822, "slab_gap_eV": 4.094, "highest_filled_state_shares": {"Si": 0.04, "O": 0.94, "Hf": 0.0, "Ca": 0.02, "Sr": 0.0}, "lowest_empty_state_shares": {"Si": 0.0, "O": 0.39, "Hf": 0.61, "Ca": 0.0, "Sr": 0.0}, "threshold_shift_V": -0.483, "largest_force_left_eV_per_angstrom": 0.086, "dopants": {"Ca": {"effective_coordination_number": 4.68, "oxygen_bond_angstrom": 2.335, "share_of_its_oxygens_on_Si": 0.79, "share_of_its_oxygens_on_Hf": 0.5}, "Sr": {"effective_coordination_number": 6.17, "oxygen_bond_angstrom": 2.55, "share_of_its_oxygens_on_Si": 0.55, "share_of_its_oxygens_on_Hf": 0.64}}, "Si_O_Si_bridges": 40, "oxygens_on_one_Si": 16, "O_O_bonds": 0}, "structure_from_the_learned_potentials": {"cell_angstrom": [10.5, 10.5, 29.0], "elements": "Si O Si Si Si O O Si O O Si O O O O O Si O Si O O O O Si O Si Si O O O O Si O O O Si Si Si O O O Si Si Si Si O Si O O O O O O Si O O Si O O O O O O O O O Si O O Si O O Hf Hf O O O O Hf O Hf O O O O O O O Hf O O O O Hf Hf O O O Hf Hf O O Hf Hf O O O Hf O O O O O O O Hf Hf O Hf O O O O O O O O Hf O Hf O Hf Hf O O Hf O Hf O Hf O Hf Hf O Ca O O Ca Ca O Ca O Ca Sr O O Ca Sr O O", "tags": "0001010000011000011101010110001101000011101101101010110000110100111010112122212111221112112122221221222122112211222122111122111212112112212211111111111111111111", "positions_angstrom": [[4.517, 4.554, 6.321], [3.075, 4.313, 7.014], [4.161, 9.939, 6.338], [5.747, 7.627, 15.738], [8.043, 7.101, 6.404], [4.286, 0.578, 10.393], [4.951, 3.144, 5.665], [3.866, 0.668, 8.819], [1.1, 3.578, 8.681], [8.564, 9.489, 8.77], [5.426, 1.963, 6.682], [9.251, 10.191, 11.316], [5.78, 3.199, 14.787], [9.339, 2.092, 8.409], [1.422, 2.11, 6.574], [8.844, 5.83, 5.807], [1.598, 0.598, 7.154], [3.675, 3.94, 16.263], [5.659, 0.42, 11.333], [6.911, 5.882, 12.113], [9.036, 8.365, 6.466], [4.304, 5.036, 11.645], [6.899, 2.22, 7.247], [10.131, 3.654, 14.801], [2.257, 0.732, 8.633], [5.474, 6.093, 11.313], [8.23, 9.454, 10.361], [7.51, 6.721, 7.901], [4.508, 1.939, 8.036], [8.569, 0.456, 6.512], [3.01, 9.569, 15.878], [8.278, 6.902, 12.056], [5.689, 4.797, 7.428], [1.339, 10.233, 13.957], [2.621, 10.382, 6.119], [6.006, 6.187, 8.2], [9.541, 4.578, 6.523], [8.461, 1.982, 7.028], [4.881, 7.573, 11.625], [5.771, 6.001, 9.751], [8.031, 7.874, 10.787], [9.264, 9.726, 7.302], [2.998, 4.231, 12.231], [2.082, 8.953, 14.633], [1.624, 3.633, 7.128], [4.975, 10.01, 12.62], [4.174, 3.262, 14.849], [5.227, 0.574, 5.867], [9.555, 5.933, 11.724], [0.638, 4.596, 6.264], [3.662, 1.723, 14.645], [5.017, 7.252, 7.479], [1.539, 5.001, 11.97], [4.636, 8.419, 12.958], [9.304, 4.631, 8.156], [4.519, 5.859, 5.33], [5.155, 7.275, 5.853], [0.322, 10.137, 7.347], [8.584, 3.407, 15.277], [6.706, 10.085, 10.474], [6.736, 7.377, 5.469], [0.339, 4.891, 15.498], [4.384, 8.617, 5.432], [4.37, 9.854, 7.978], [8.619, 7.695, 13.402], [9.947, 3.629, 10.636], [10.463, 4.616, 11.842], [8.979, 3.137, 6.006], [5.624, 7.95, 14.11], [10.008, 3.449, 9.041], [6.14, 1.695, 12.119], [9.958, 3.778, 13.162], [3.636, 2.922, 22.15], [1.909, 6.566, 19.512], [8.879, 1.511, 21.664], [3.638, 1.549, 23.624], [1.889, 4.04, 21.848], [4.987, 10.351, 18.396], [0.137, 2.925, 22.145], [7.158, 2.683, 20.021], [5.523, 1.461, 19.532], [1.88, 5.126, 17.975], [5.385, 1.511, 21.664], [3.634, 6.809, 23.595], [1.764, 2.54, 17.982], [0.231, 7.937, 19.926], [8.896, 8.258, 18.004], [1.891, 9.296, 21.836], [5.508, 6.523, 19.641], [5.286, 2.794, 18.06], [7.137, 4.37, 23.668], [0.119, 5.415, 19.854], [3.633, 4.367, 23.67], [0.14, 8.18, 22.116], [5.385, 5.518, 23.234], [8.885, 4.037, 21.853], [7.132, 0.135, 19.87], [3.642, 9.606, 23.654], [8.889, 0.255, 23.242], [0.306, 9.197, 18.193], [5.384, 4.037, 21.858], [0.139, 4.37, 23.663], [7.139, 8.176, 22.12], [3.495, 3.694, 18.247], [0.136, 6.809, 23.588], [5.382, 6.764, 21.642], [3.549, 2.323, 19.943], [8.867, 6.621, 19.417], [5.394, 9.294, 21.839], [1.889, 6.769, 21.638], [2.197, 10.28, 18.421], [4.191, 7.304, 16.214], [7.134, 1.552, 23.625], [0.141, 9.607, 23.654], [0.138, 1.551, 23.615], [8.696, 1.465, 19.463], [3.641, 8.177, 22.118], [7.134, 6.81, 23.596], [9.086, 1.326, 16.128], [3.904, 5.277, 19.436], [9.263, 5.499, 17.732], [9.21, 2.666, 17.816], [8.881, 6.766, 21.639], [7.143, 9.606, 23.659], [7.125, 5.493, 19.268], [3.538, 7.892, 19.905], [10.371, 0.187, 19.492], [1.888, 5.518, 23.227], [6.815, 6.468, 15.987], [7.134, 2.923, 22.151], [0.093, 2.711, 19.997], [6.967, 9.299, 18.311], [8.886, 5.517, 23.229], [5.482, 7.833, 18.205], [7.212, 7.952, 20.016], [5.392, 0.255, 23.243], [1.892, 1.513, 21.662], [0.113, 4.126, 18.308], [8.889, 9.294, 21.837], [1.892, 0.255, 23.24], [1.1, 7.772, 15.068], [1.638, 1.314, 19.591], [3.688, 8.812, 17.73], [6.272, 9.133, 16.247], [7.426, 3.054, 13.264], [8.067, 0.749, 14.55], [3.099, 8.413, 13.428], [5.814, 0.493, 14.779], [1.952, 1.065, 16.059], [0.282, 2.227, 15.2], [9.572, 9.802, 13.382], [7.921, 0.536, 17.609], [2.813, 0.835, 12.572], [9.262, 6.906, 15.644], [10.42, 10.356, 16.567], [3.321, 4.318, 13.868], [2.376, 5.91, 15.69], [7.046, 4.264, 17.011], [1.825, 7.787, 17.858], [2.832, 2.755, 11.749]]}, "structure_after_r2SCAN": {"cell_angstrom": [10.5, 10.5, 29.0], "elements": "Si O Si Si Si O O Si O O Si O O O O O Si O Si O O O O Si O Si Si O O O O Si O O O Si Si Si O O O Si Si Si Si O Si O O O O O O Si O O Si O O O O O O O O O Si O O Si O O Hf Hf O O O O Hf O Hf O O O O O O O Hf O O O O Hf Hf O O O Hf Hf O O Hf Hf O O O Hf O O O O O O O Hf Hf O Hf O O O O O O O O Hf O Hf O Hf Hf O O Hf O Hf O Hf O Hf Hf O Ca O O Ca Ca O Ca O Ca Sr O O Ca Sr O O", "tags": "0001010000011000011101010110001101000011101101101010110000110100111010112122212111221112112122221221222122112211222122111122111212112112212211111111111111111111", "positions_angstrom": [[4.517, 4.554, 6.321], [3.075, 4.313, 7.014], [4.161, 9.939, 6.338], [5.292, 7.632, 15.65], [8.043, 7.101, 6.404], [4.218, 0.614, 10.402], [4.951, 3.144, 5.665], [3.866, 0.668, 8.819], [1.1, 3.578, 8.681], [8.564, 9.489, 8.77], [5.426, 1.963, 6.682], [9.222, 10.07, 11.308], [5.354, 3.352, 14.727], [9.339, 2.092, 8.409], [1.422, 2.11, 6.574], [8.844, 5.83, 5.807], [1.598, 0.598, 7.154], [3.156, 3.963, 16.135], [5.575, 0.476, 11.358], [6.674, 5.886, 12.08], [9.036, 8.365, 6.466], [4.126, 5.008, 11.58], [6.899, 2.22, 7.247], [9.714, 3.698, 14.729], [2.257, 0.732, 8.633], [5.247, 6.114, 11.246], [8.132, 9.491, 10.334], [7.51, 6.721, 7.901], [4.508, 1.939, 8.036], [8.569, 0.456, 6.512], [2.592, 9.613, 15.763], [8.033, 6.935, 11.949], [5.689, 4.797, 7.428], [1.048, 10.336, 13.822], [2.621, 10.382, 6.119], [6.006, 6.187, 8.2], [9.541, 4.578, 6.523], [8.461, 1.982, 7.028], [4.602, 7.58, 11.489], [5.683, 5.971, 9.727], [7.684, 7.95, 10.744], [9.264, 9.726, 7.302], [2.727, 4.299, 12.102], [1.764, 9.021, 14.454], [1.624, 3.633, 7.128], [4.928, 9.968, 12.562], [3.746, 3.335, 14.742], [5.227, 0.574, 5.867], [9.299, 6.015, 11.475], [0.638, 4.596, 6.264], [3.299, 1.79, 14.483], [5.017, 7.252, 7.479], [1.336, 5.16, 11.799], [4.388, 8.429, 12.838], [9.304, 4.631, 8.156], [4.519, 5.859, 5.33], [5.155, 7.275, 5.853], [0.322, 10.137, 7.347], [8.132, 3.428, 15.033], [6.696, 10.311, 10.444], [6.736, 7.377, 5.469], [-0.14, 4.818, 15.679], [4.384, 8.617, 5.432], [4.37, 9.854, 7.978], [8.352, 7.648, 13.331], [9.859, 3.633, 10.627], [10.262, 4.758, 11.744], [8.979, 3.137, 6.006], [5.229, 7.752, 13.996], [10.008, 3.449, 9.041], [5.917, 1.754, 12.222], [9.754, 4.098, 13.145], [3.132, 3.0, 22.0], [1.419, 6.635, 19.368], [8.375, 1.589, 21.515], [3.134, 1.628, 23.475], [1.385, 4.118, 21.698], [4.505, 10.425, 18.247], [-0.367, 3.004, 21.996], [6.663, 2.76, 19.865], [5.032, 1.528, 19.388], [1.434, 5.202, 17.857], [4.881, 1.59, 21.514], [3.13, 6.888, 23.446], [1.281, 2.6, 17.817], [-0.263, 8.024, 19.797], [8.421, 8.338, 17.866], [1.387, 9.375, 21.686], [5.025, 6.589, 19.501], [4.798, 2.86, 17.92], [6.633, 4.449, 23.519], [-0.368, 5.506, 19.664], [3.129, 4.446, 23.521], [-0.364, 8.258, 21.967], [4.881, 5.596, 23.084], [8.381, 4.115, 21.704], [6.65, 0.215, 19.704], [3.138, 9.684, 23.505], [8.386, 0.334, 23.092], [-0.159, 9.274, 18.085], [4.88, 4.116, 21.708], [-0.365, 4.448, 23.513], [6.635, 8.255, 21.971], [3.007, 3.757, 18.127], [-0.368, 6.888, 23.438], [4.878, 6.843, 21.492], [3.051, 2.405, 19.8], [8.371, 6.699, 19.283], [4.89, 9.373, 21.689], [1.385, 6.848, 21.488], [1.718, 10.342, 18.322], [3.726, 7.327, 16.102], [6.63, 1.63, 23.476], [-0.363, 9.686, 23.505], [-0.365, 1.629, 23.466], [8.21, 1.564, 19.302], [3.137, 8.256, 21.968], [6.63, 6.888, 23.447], [8.681, 1.318, 15.98], [3.43, 5.352, 19.306], [8.717, 5.58, 17.61], [8.741, 2.742, 17.637], [8.377, 6.844, 21.489], [6.639, 9.685, 23.51], [6.638, 5.558, 19.183], [3.038, 7.975, 19.757], [9.873, 0.286, 19.334], [1.384, 5.596, 23.077], [6.387, 6.509, 15.97], [6.63, 3.002, 22.002], [-0.404, 2.806, 19.836], [6.488, 9.372, 18.153], [8.382, 5.596, 23.079], [5.003, 7.908, 18.073], [6.718, 8.037, 19.869], [4.888, 0.334, 23.093], [1.388, 1.592, 21.513], [-0.369, 4.232, 18.072], [8.385, 9.373, 21.687], [1.388, 0.334, 23.09], [0.761, 7.818, 14.78], [1.13, 1.411, 19.439], [3.216, 8.882, 17.613], [5.774, 9.172, 16.085], [6.853, 3.544, 13.102], [7.746, 0.569, 14.485], [2.839, 8.618, 13.236], [5.524, 0.642, 14.622], [1.56, 1.126, 15.886], [-0.144, 2.25, 15.032], [9.35, 9.752, 13.402], [7.451, 0.613, 17.45], [2.521, 0.863, 12.394], [8.807, 6.984, 15.6], [10.011, 10.361, 16.403], [2.945, 4.406, 13.746], [1.919, 5.965, 15.6], [6.616, 4.28, 16.918], [1.317, 7.846, 17.703], [2.541, 2.822, 11.629]]}, "run_times": ["melt and quench of 2 cells with the learned potential PET-MAD, 64 runs (160 atoms): 1,913 to 5,039 s each on 4 vCPUs (AMD EPYC, Intel Xeon).", "r²SCAN relaxation, 128 runs (160 atoms): 140 to 830 s each on 16 vCPUs (AMD EPYC, Intel Xeon).", "HSE06 single point, 4 runs (160 atoms): 437 to 638 s each on 16 vCPUs (AMD EPYC)."]}